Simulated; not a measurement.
{"material": "amorphous Si₆₆Al₃₄ oxynitride with 45% N", "nominal_atomic_percent": {"Al": 13.63, "N": 26.96, "O": 32.95, "Si": 26.46}, "how_its_cells_were_made": "The learned potential PET-MAD-S 1.6 cooled 6 melts of about 99 atoms (starting temperature 3700 to 4300 K) at 81 to 94 K/ps, with its pressure corrected to DFT's, to 45% of their starting temperature, and then to 300 K in a few ps. VASP, in r²SCAN+rVV10 without spin, then relaxed each glass's atoms and volume at 0 K. Springs kept the hot anions from pairing. So fast a quench leaves more disorder than a real glass has, and the composition may really crystallise or unmix.", "cell": "Number 5 of 6. One cell's values scatter about the glass's.", "atoms_in_the_cell": {"Al": 13, "N": 27, "O": 33, "Si": 27}, "structure": {"method": "A learned potential's quench, last relaxed in r²SCAN+rVV10 by our DFT code.", "cubic_cell_side_angstrom": 10.604, "positions_angstrom": {"Al": [[0.95, 1.32, 4.75], [8.78, 1.15, 10.07], [0.83, 0.69, 1.59], [8.06, 8.97, 10.48], [3.38, 6.61, 6.76], [3.73, 5.77, 9.96], [6.29, 8.34, 1.83], [5.01, 1.76, 1.13], [5.47, 8.59, 7.17], [8.87, 4.12, 0.6], [4.09, 10.11, 1.92], [7.71, 3.85, 7.24], [5.7, 10.25, 9.7]], "N": [[0.51, 4.33, 4.03], [5.45, 2.24, 5.6], [6.93, 4.7, 8.79], [0.37, 9.27, 7.47], [2.95, 4.09, 9.84], [8.16, 3.26, 5.07], [4.18, 0.19, 0.12], [7.57, 0.56, 5.96], [1.2, 9.9, 4.82], [3.26, 5.61, 3.18], [0.0, 9.73, 2.31], [1.05, 3.27, 8.05], [6.45, 4.88, 6.25], [10.2, 1.72, 5.88], [6.96, 2.27, 7.94], [4.64, 7.65, 5.81], [2.6, 1.42, 5.52], [3.92, 3.13, 1.76], [2.06, 5.64, 5.91], [6.06, 8.61, 10.57], [9.99, 1.07, 8.68], [8.55, 0.48, 3.72], [5.91, 4.29, 3.5], [4.5, 8.34, 2.66], [1.7, 9.96, 9.45], [1.83, 1.68, 0.4], [5.66, 10.28, 7.77]], "O": [[8.17, 2.8, 10.25], [9.38, 3.61, 7.8], [8.47, 5.44, 3.62], [5.42, 0.55, 2.33], [0.78, 1.86, 3.05], [6.25, 7.22, 8.11], [6.52, 9.04, 4.41], [8.07, 7.2, 10.12], [1.91, 7.79, 3.0], [9.52, 0.91, 1.1], [10.15, 4.66, 10.16], [5.38, 6.04, 10.39], [7.95, 9.29, 1.74], [2.99, 9.72, 6.99], [7.45, 4.82, 1.24], [0.31, 5.95, 8.01], [2.39, 10.33, 2.38], [9.72, 5.34, 5.93], [3.1, 1.56, 8.66], [9.05, 9.03, 5.36], [6.62, 6.86, 2.59], [9.54, 3.43, 2.06], [3.06, 6.78, 0.69], [9.65, 9.42, 9.95], [1.46, 4.06, 1.56], [0.42, 7.5, 5.62], [5.64, 2.52, 10.34], [2.64, 7.53, 8.11], [7.4, 0.09, 10.05], [4.3, 5.7, 8.01], [3.56, 3.45, 7.09], [4.05, 9.97, 4.63], [3.36, 3.67, 4.47]], "Si": [[10.59, 9.01, 5.85], [6.75, 3.12, 9.4], [1.99, 9.01, 8.06], [3.79, 2.59, 5.75], [10.37, 2.23, 7.53], [0.42, 3.44, 2.59], [2.8, 10.37, 5.55], [9.39, 4.55, 4.57], [6.37, 3.67, 5.05], [4.91, 8.58, 4.4], [8.65, 1.59, 5.11], [4.26, 4.18, 3.02], [2.15, 4.97, 4.39], [0.49, 6.09, 6.4], [1.34, 9.28, 3.13], [7.8, 9.96, 4.82], [3.21, 7.08, 2.26], [2.7, 3.13, 8.44], [9.08, 10.39, 2.25], [7.11, 5.36, 2.69], [6.48, 7.08, 9.89], [6.29, 1.1, 6.95], [2.72, 0.65, 9.95], [10.59, 4.5, 8.66], [5.92, 5.52, 7.72], [0.02, 10.13, 8.91], [2.56, 3.24, 0.69]]}}, "density": {"method": "The volume that VASP's r²SCAN+rVV10 gave after the learned potential's quench.", "known_error": "It was 4% from the measured density (root mean square) in 45 oxide glasses and dense films.", "g_per_cm3": 2.81}, "thermal_conductivity": {"method": "Calculated by the harmonic theory of Allen and Feldman, in r²SCAN+rVV10 without spin, by our plane-wave PAW DFT code. That relaxed the cell's atoms again at its volume, to 0.003 eV/Å, and found its force constants by perturbation theory, at 500 eV and Γ. They were interpolated to 4×4×4 wavevectors, with the long-ranged forces of the Born charges. A mode's diffusivity sums its couplings to the others by the heat flux, and we gave that sum's delta function a Gaussian's standard deviation of 1.7 meV, which is four spacings of the lower half of the modes. The modes have Bose–Einstein statistics, and the structure is frozen at every temperature. Anharmonicity, the long free paths of sound waves, any electrons' heat and a film's interfaces are left out.", "known_error": "It usually reads low, and it failed its check on films. For about 55 bulk oxide glasses at room temperature, it gave a median 0.8 of the measured value, and 0.65 to 1.1 for eight in ten. About a quarter of those were measured as diffusivities, which we multiplied by our own heat capacities. For 19 oxide and nitride films the median was 0.8 too, but that range was 0.5 to 1.6, and it predicted the changes between one laboratory's films no better than assuming none. In–Zn and In–Ga–Zn oxides read 0.45 to 0.75, and no oxide of Hf or Zr could be checked. Other temperatures are nearly unchecked, and the cold values can be much lower still, as Si₃N₄'s was at 100 K.", "cautions": ["Some of these results are doubtful; see the notes after them."], "at_300_k_w_per_m_k": 1.17, "along_x_y_and_z_at_300_k_w_per_m_k": [1.26, 1.07, 1.17], "by_temperature_w_per_m_k": {"100 K": 0.473, "150 K": 0.727, "200 K": 0.918, "250 K": 1.06, "300 K": 1.17, "400 K": 1.31, "500 K": 1.4, "600 K": 1.46}, "notes_on_the_results": {"cautions": ["In this cell, halving or doubling the Gaussian changes the value at 100 K by 12%."]}}, "dielectric_response": {"method": "Perturbation theory in r²SCAN+rVV10 by our DFT code, on a shifted 2×2×2 mesh, with the ions' part from the harmonic modes at Γ. One soft mode can dominate that part in a cell.", "known_error": "These weren't themselves checked against measurements. In 356 oxide cells both constants were a median 2% above those of a method in VASP, whose static constant erred by about 25% against measured oxides. That one was 1.6 to 1.8 times too high for five of nine films with much La or Zr, and only 0.4 to 0.6 of the four highest measured constants, those of Nb₂O₅, SrTa₂O₆, LaLuO₃ and a bismuth borate.", "electronic_dielectric_constant": 3.13, "static_dielectric_constant": 7.08, "mean_born_charges_e": {"Al": 2.74, "N": -2.2, "O": -1.88, "Si": 3.18}}, "run_times": ["r²SCAN+rVV10 relaxation, perturbation theory with a field and Allen–Feldman sums in our DFT code (100 atoms): 327 s on 16 vCPUs (AMD EPYC)."]}